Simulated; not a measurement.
{"formula": "C5H3AgBrNO3S", "space_group": "C2/c", "property": "electric field gradients and quadrupole couplings", "method": {"name": "r²SCAN+rVV10", "program": "dft", "known_error": "In our tests on 74 crystals, 83 quadrupole couplings of various elements lay typically 10% from the measured ones, and within 25% four times in five, though small ones can be far off."}, "notes": ["The gradients are for atoms at rest. Vzz is the tensor's principal value of largest size. A coupling is the size of eQVzz/h, for the isotope's tabulated quadrupole moment Q (Stone, IAEA, INDC(NDS)-0833, 2021). A site's number counts its element's sites in the structure's order.", "Our tests had no ²H, and no ¹⁴N in a molecule. Where water or a CH₃, NH₃ or NH₄ group turns, a measured coupling is an average, and can be far smaller.", "The remaining notes are on the crystal's structure and ground state.", "r²SCAN+rVV10 puts Cu's and Ag's filled d levels too high, so such a compound's gap is typically 0.6 to 1.1 eV too narrow, and can close."], "caution": "Some of these results are doubtful; see the notes after them.", "structure": {"cell": {"a": 19.38, "b": 5.032, "c": 15.946, "beta": 110.29}, "sites": [["Ag", "8f", 0.1751, 0.2154, 0.4913], ["C", "8f", 0.0633, 0.3414, 0.1468], ["C", "8f", 0.0895, 0.4431, 0.0828], ["C", "8f", 0.0895, 0.4383, 0.2334], ["C", "8f", 0.1424, 0.3635, 0.7528], ["C", "8f", 0.1665, 0.2681, 0.6859], ["O", "8f", 0.1316, 0.3455, 0.9095], ["O", "8f", 0.1827, 0.0426, 0.3604], ["O", "8f", 0.2451, 0.1354, 0.1008], ["N", "8f", 0.1398, 0.3633, 0.6026], ["H", "8f", 0.0708, 0.3686, 0.0149], ["H", "8f", 0.0708, 0.361, 0.285], ["H", "8f", 0.2073, 0.1119, 0.6979], ["S", "8f", 0.1814, 0.2497, 0.8651], ["Br", "8f", 0.0085, 0.068, 0.3831]], "relaxed_in": "r²SCAN+rVV10", "starting_structure": "a measured one from the Crystallography Open Database"}, "values": {"sites": {"Ag": {"Vzz_1e21_V_per_m2": 14.1, "asymmetry": 0.94}, "C1": {"Vzz_1e21_V_per_m2": -3.25, "asymmetry": 0.53}, "C2": {"Vzz_1e21_V_per_m2": 2.78, "asymmetry": 0.84}, "C3": {"Vzz_1e21_V_per_m2": 3.64, "asymmetry": 0.26}, "C4": {"Vzz_1e21_V_per_m2": -1.97, "asymmetry": 0.78}, "C5": {"Vzz_1e21_V_per_m2": 3.0, "asymmetry": 0.88}, "O1": {"Vzz_1e21_V_per_m2": 12.1, "asymmetry": 0.02, "isotope": "17O", "quadrupole_coupling_size_MHz": 7.47, "highest_NQR_line_MHz": 2.24}, "O2": {"Vzz_1e21_V_per_m2": 12.1, "asymmetry": 0.47, "isotope": "17O", "quadrupole_coupling_size_MHz": 7.51, "highest_NQR_line_MHz": 2.17}, "O3": {"Vzz_1e21_V_per_m2": 12.2, "asymmetry": 0.12, "isotope": "17O", "quadrupole_coupling_size_MHz": 7.58, "highest_NQR_line_MHz": 2.27}, "N": {"Vzz_1e21_V_per_m2": -7.19, "asymmetry": 0.21, "isotope": "14N", "quadrupole_coupling_size_MHz": 3.55, "highest_NQR_line_MHz": 2.85}, "H1": {"Vzz_1e21_V_per_m2": 2.78, "asymmetry": 0.08, "isotope": "2H", "quadrupole_coupling_size_MHz": 0.192, "highest_NQR_line_MHz": 0.148}, "H2": {"Vzz_1e21_V_per_m2": 2.81, "asymmetry": 0.05, "isotope": "2H", "quadrupole_coupling_size_MHz": 0.194, "highest_NQR_line_MHz": 0.148}, "H3": {"Vzz_1e21_V_per_m2": 2.76, "asymmetry": 0.07, "isotope": "2H", "quadrupole_coupling_size_MHz": 0.191, "highest_NQR_line_MHz": 0.146}, "S": {"Vzz_1e21_V_per_m2": -0.7, "asymmetry": 0.04, "isotope": "33S", "quadrupole_coupling_size_MHz": 1.18, "highest_NQR_line_MHz": 0.591}, "Br": {"Vzz_1e21_V_per_m2": 76.3, "asymmetry": 0.14, "Vzz_axis": "towards a neighbouring C", "isotope": "79Br", "quadrupole_coupling_size_MHz": 570, "highest_NQR_line_MHz": 286}}}, "ground_state": {"method": "r²SCAN+rVV10", "program": "dft", "energy_above_hull_meV_per_atom": 323, "magnetic_order": "none"}, "notes_on_the_results": {"notes": ["Among the atoms of Br, Vzz lies along 2 different directions.", "By Löwdin's projections, Br's p orbital along the axis of Vzz holds 1.17 electrons, and the two across it 1.93 each on average. These counts move charge from anions to cations, so they compare only between sites with like neighbours, and to about 0.03 electron. In our tests such counts followed large changes of a gradient, but not always those of about 10%.", "Where the asymmetry is near 1, Vzz's sign and axis say little."]}, "run_times": {"this_property": ["r²SCAN+rVV10 single point with electric field gradients (60 atoms, 54 k-points): 34 s on 16 vCPUs (AMD EPYC).", "r²SCAN+rVV10 single point (60 atoms, 54 k-points): 43 s on 16 vCPUs (AMD EPYC).", "Together these used 21 vCPU-minutes."]}}